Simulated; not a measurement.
{"formula": "Nb2NiRuSn2", "space_group": "I-42d", "property": "Seebeck coefficient against doping and temperature", "of": {"carriers": "holes"}, "method": {"name": "Boltzmann equation at a constant relaxation time, on HSE06's bands with spin–orbit coupling, as our own script fitted them to its levels and r²SCAN's", "program": "The DFT code and BoltzTraP2 26.3.1", "known_error": "In our tests on 16 doped crystals with gaps under 1 eV in r²SCAN, it missed 66 measured coefficients by 20 μV/K in the median, and nine in ten by under 70."}, "notes": ["In an intermetallic compound of a transition metal, HSE06 can make the gap far too wide.", "The undoped values hang on the gap, and the coefficient above all on the assumption that electrons and holes have the same relaxation time. At 300 K they hold only for a perfect crystal, since a real one's defects can outnumber so few carriers.", "Each mass is that of one parabolic band with as many holes and the same conductivity or Seebeck coefficient. Those are of the holes alone, and count the undoped crystal's own among them.", "The values without an axis are for grains of all orientations side by side.", "While one sign of carrier conducts, the coefficient depends on how the relaxation time changes with energy, and not on its length. The second set of values has scattering in proportion to the density of states, which in doped crystals missed measurements by more, nearly always falling short, and sometimes had the wrong sign.", "Doping only moves the Fermi level in the static crystal's bands, which is crude at 10²¹ per cm³. Phonon drag and polarons are left out, and whether the crystal can be so doped or so heated isn't calculated.", "The remaining notes are on the crystal's structure and ground state.", "In an intermetallic compound, boride, carbide or silicide of a transition metal, the gap in r²SCAN can be too wide as well as too narrow."], "caution": "Some of these results are doubtful; see the notes after them.", "values": {"net_doping_per_cm3": [1e+18, 1e+19, 1e+20, 1e+21], "seebeck_coefficient_microvolt_per_K": {"300 K": [422, 235, 123, 91], "600 K": [526, 428, 266, 157], "900 K": [-45, 322, 357, 200]}, "seebeck_coefficient_with_scattering_by_density_of_states_microvolt_per_K": {"300 K": [356, 167, 21, -6], "600 K": [421, 279, 102, -6], "900 K": [-84, 189, 180, 35]}, "seebeck_coefficient_by_axis_microvolt_per_K": {"a": {"300 K": [422, 234, 122, 93], "600 K": [521, 429, 267, 159], "900 K": [-64, 312, 359, 202]}, "c": {"300 K": [425, 238, 126, 87], "600 K": [545, 428, 264, 150], "900 K": [30, 359, 349, 189]}}, "conductivity_over_relaxation_time_1e18_per_ohm_m_s": {"300 K": [0.048, 0.46, 3.7, 23], "600 K": [0.036, 0.31, 2.8, 21], "900 K": [0.25, 0.31, 2.1, 18]}, "conductivity_over_relaxation_time_by_axis_1e18_per_ohm_m_s": {"a": {"300 K": [0.056, 0.54, 4.3, 27], "600 K": [0.042, 0.36, 3.2, 24], "900 K": [0.3, 0.37, 2.5, 21]}, "c": {"300 K": [0.032, 0.31, 2.6, 16], "600 K": [0.024, 0.21, 1.9, 14], "900 K": [0.14, 0.2, 1.4, 12]}}, "undoped_seebeck_coefficient_microvolt_per_K": {"300 K": null, "600 K": -71, "900 K": -100}, "undoped_seebeck_coefficient_with_scattering_by_density_of_states_microvolt_per_K": {"300 K": null, "600 K": null, "900 K": -125}, "undoped_seebeck_coefficient_by_axis_microvolt_per_K": {"a": {"300 K": null, "600 K": -94, "900 K": -117}, "c": {"300 K": null, "600 K": 22, "900 K": -26}}, "undoped_conductivity_over_relaxation_time_1e18_per_ohm_m_s": {"300 K": 2.1e-05, "600 K": 0.018, "900 K": 0.25}, "undoped_conductivity_over_relaxation_time_by_axis_1e18_per_ohm_m_s": {"a": {"300 K": 2.5e-05, "600 K": 0.021, "900 K": 0.3}, "c": {"300 K": 1.3e-05, "600 K": 0.011, "900 K": 0.14}}, "undoped_carriers_of_each_sign_per_cm3": {"300 K": 220000000000000.0, "600 K": 2.4e+17, "900 K": 4.2e+18}, "fermi_level_below_the_valence_band_top_eV": {"300 K": [-0.06, 0.01, 0.11, 0.23], "600 K": [-0.21, -0.09, 0.04, 0.2], "900 K": [-0.29, -0.22, -0.05, 0.15]}, "conductivity_mass_in_electron_masses": {"300 K": [0.59, 0.61, 0.76, 1.2], "600 K": [0.89, 0.9, 1.0, 1.4], "900 K": [1.3, 1.3, 1.3, 1.6]}, "seebeck_mass_in_electron_masses": {"300 K": [0.58, 0.6, 1.0, 3.2], "600 K": [1.4, 1.4, 1.8, 3.3], "900 K": [2.4, 2.4, 2.5, 3.2]}, "highest_power_factor_over_relaxation_time_1e10_W_per_m_K2_s": {"300 K": 20, "600 K": 51, "900 K": 70}, "doping_at_that_power_factor_per_cm3": {"300 K": 1e+21, "600 K": 1e+21, "900 K": 1e+21}, "seebeck_coefficient_at_that_power_factor_microvolt_per_K": {"300 K": 91, "600 K": 157, "900 K": 200}, "with_a_coefficient_of_at_least_100_microvolt_per_K": {"highest_power_factor_over_relaxation_time_1e10_W_per_m_K2_s": {"300 K": 18}, "doping_at_that_power_factor_per_cm3": {"300 K": 7e+20}, "seebeck_coefficient_at_that_power_factor_microvolt_per_K": {"300 K": 101}}, "gap_of_these_bands_eV": 0.58}, "structure": {"cell": {"a": 6.085, "c": 12.134}, "sites": [["Nb", "8d", 0.2532, 0.25, 0.125], ["Ni", "4a", 0, 0, 0], ["Ru", "4b", 0, 0, 0.5], ["Sn", "8d", 0.7626, 0.25, 0.125]], "relaxed_in": "r²SCAN", "starting_structure": "a calculated one from the Open Quantum Materials Database"}, "ground_state": {"method": "r²SCAN", "program": "dft", "energy_above_hull_meV_per_atom": 0, "magnetic_order": "none"}, "notes_on_the_results": {"notes": ["The bands are r²SCAN's, corrected by a fit to HSE06's own levels at 35 k-points. Near the edges the fit misses a point that is left out of it by about 8 meV, on average.", "The bands have a gap of 0.58 eV, against a gap of 0.36 eV in r²SCAN with spin–orbit coupling. HSE06 was made self-consistent on a thin k-mesh, which can widen a narrow gap by about 0.05 eV.", "Within 0.3 eV of their top, the valence bands have maxima at Γ (one valley), at the zone-boundary point k = (0.5, 0.5, 0.5) (2 valleys, in one spin–orbit branch, 0.16 eV lower), at a point near k = (0.5, 0.37, 0.49) (2 valleys, in one spin–orbit branch, 0.18 eV lower), at the zone-boundary point k = (0.5, 0.5, 0) (one valley, in one spin–orbit branch, 0.25 eV lower) and further off at other points. Here k is in the reciprocal axes of the conventional cell. Valleys with a barrier of under 15 meV between them count as one. Where the coupling parts the spins, a valley that is named for a point may lie beside it. Where two bands cross, the interpolation can make the crossing look like a valley.", "The sums count the calculated bands' states within 1.2 eV of the band edges, with BoltzTraP2's limit on the Fermi function's argument (fd._FD_XMAX) set to 60. For the second set, our script finds the mean squared velocity at each energy in bins of 0.005 meV, on up to eight randomly shifted k-meshes.", "BoltzTraP2 interpolated the bands from 134 k-points that symmetry leaves distinct, and misses further points near the edges by about 2 meV. As a check, the sums were repeated with those further points in the interpolation, with other random shifts. That changes the given tables of Seebeck coefficients and conductivities by 8% or less, with a coefficient's size taken as at least 86 μV/K and at most 500. Any that it changes by over 10%, or doesn't give, is null, as is an axis's coefficient wherever its conductivity is. So is any mass or power factor that rests on one, or itself changes by over 10%, or whose best doping isn't settled.", "The undoped crystal's own electrons and holes change the coefficient by 10 μV/K or more up to 10¹⁸ per cm³ at 600 K and up to 10¹⁹ at 900 K, and the second set's often at heavier doping and lower temperature too. Those values, of which some even have their sign reversed, hang on the gap, and on giving electrons and holes the same relaxation time.", "The highest power factor is sought among the dopings of 10¹⁷ to 10²¹ per cm³ that give the coefficient the carriers' own sign, and leave the Fermi level within 0.5 eV of the gap. At 300, 600 and 900 K it is still rising at one of those limits. At 300 K its coefficient is under 100 μV/K in size, so the carriers' own conduction of heat would leave a poor thermoelectric."]}, "run_times": {"this_property": ["r²SCAN+SOC single point with band energies, 6 runs (12 atoms, 75 k-points): from 16 s (bands at 5 k-points) to 52 s (bands at 75 k-points) on 16 vCPUs (AMD EPYC), summing to 2.9 min.", "Gaussian-process model of a hybrid's correction to the bands, 3 runs: 2 to 3 s each on 4 vCPUs (AMD EPYC), summing to 8 s.", "HSE06+SOC single point with band energies, 3 runs (12 atoms, 16 k-points, light settings): from 3.1 min (bands at 9 k-points) to 3.4 min (bands at 12 k-points) on 16 vCPUs (AMD EPYC), summing to 9.8 min.", "BoltzTraP2, band interpolation and Boltzmann transport, 2 runs (12 atoms, 26 bands): 53 s (134 irreducible k-points) and 53 s (170 irreducible k-points) on 4 vCPUs (AMD EPYC).", "BoltzTraP2, band interpolation and search for valleys (12 atoms, 26 bands, 134 irreducible k-points): 5 s on 4 vCPUs (AMD EPYC).", "Together these used 3.5 vCPU-hours."]}}